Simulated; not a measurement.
{"formula": "Ca3Te2S", "space_group": "P-3m1", "property": "lattice thermal conductivity", "of": {"temperature_K": 300}, "method": {"name": "the phonons' Boltzmann equation with three-phonon, four-phonon and isotope scattering, and wave-like tunnelling between branches, on forces from r²SCAN+rVV10", "program": "The DFT code, phono3py 4.13 and FourPhonon 1.3, with our own scripts for the force constants", "known_error": "In our test of r²SCAN near 300 K on 44 crystals that are bonded in three dimensions, it lay typically 13% above single crystals' measured values and 50% above polycrystals', and one in ten was off by a factor of 2."}, "notes": ["Te and S are ordered here on sites with like surroundings, over which a real sample may mix them at random. The conductivity is the ordered model's. Scattering by disorder is left out, so the disordered alloy's may be several times lower, above all where it mixes unlike masses.", "The conductivity is a mean over directions, for the perfect lattice as it is at 0 K, whether or not that survives to this temperature.", "The force constants were fitted to the forces in 124 randomly displaced supercells, with Born charges found by perturbation theory with r²SCAN.", "The strongest bonds set the cubic forces' share, which says little of a loosely held atom.", "The carriers' medians are weighted by the heat that each mode carries, and that of the free path needn't be the product of the other two. These medians follow whichever modes still carry the heat, so more scattering can raise them.", "Branches are counted from the lowest at each wavevector.", "The phonons' mesh has 2,023 wavevectors, and a listed mode's share of the heat is that of all its equivalent wavevectors together. The modes nearest Γ also stand for the longer waves that the mesh misses, so their shares, and those of the lowest frequencies, depend on the mesh.", "Tunnelling between branches is in the conductivity, and is left out of the shares of the heat and of the medians.", "An element's sites are numbered in the order in which the structure lists them.", "Wavevectors q are in the reciprocal axes of the conventional cell.", "The values leave out spin–orbit coupling.", "The remaining notes are on the crystal's structure and ground state.", "The gap in r²SCAN+rVV10 is typically 20 to 30% too narrow, by our tests.", "With spin–orbit coupling a gap in r²SCAN+rVV10 is usually too narrow, so it needn't be nearer the real one than the gap without."], "structure": {"cell": {"a": 4.319, "c": 10.655}, "sites": [["Ca", "1a", 0, 0, 0], ["Ca", "2d", "1/3", "2/3", 0.3549], ["Te", "2d", "1/3", "2/3", 0.8229], ["S", "1b", 0, 0, 0.5]], "relaxed_in": "r²SCAN+rVV10", "starting_structure": "a calculated one from the Open Quantum Materials Database"}, "values": {"conductivity_W_per_m_K": 4.6, "conductivity_by_axis_W_per_m_K": {"a": 4.6, "b": 4.6, "c": 4.5}, "isotopically_pure_conductivity_W_per_m_K": 4.7, "conductivity_in_100_nm_grains_W_per_m_K": 3.0, "conductivity_by_axis_within_one_100_nm_grain_W_per_m_K": {"a": 3.3, "b": 3.3, "c": 2.5}, "frequency_below_which_heat_is_carried_in_100_nm_grains_cm-1": {"50%": 67, "90%": 163}, "percent_of_heat_by_the_lowest_three_branches_in_100_nm_grains": 62, "lattice_thermal_diffusivity_mm2_per_s": 3.3, "isochoric_heat_capacity_MJ_per_m3_K": 1.38, "heat_carriers": {"median_free_path_nm": 32, "median_speed_km_per_s": 2.1, "median_lifetime_ps": 15, "percent_of_heat_capacity_that_carries_half_the_heat": 2.0}, "frequency_below_which_heat_is_carried_cm-1": {"50%": 52, "90%": 144}, "percent_of_heat_by_frequency_cm-1": {"0 to 20": 12, "20 to 40": 23, "40 to 60": 22, "60 to 80": 19, "80 to 100": 9, "100 to 120": 1, "120 to 140": 2, "140 to 160": 4, "160 to 180": 2, "180 to 200": 1, "over 200": 4}, "percent_of_heat_by_branch": {"1": 29, "2": 22, "3": 22, "4": 5, "5": 5, "6": 3, "7 to 18": 14}, "modes_that_carry_the_most_heat": [{"branch": 2, "at": "q = (1/17, 0, 1/7)", "equivalent_wavevectors": 6, "frequency_cm-1": 17, "speed_km_per_s": 2.4, "lifetime_ps": 230, "percent_of_heat": 3.3}, {"branch": 3, "at": "q = (0, 0, 1/7)", "equivalent_wavevectors": 2, "frequency_cm-1": 20, "speed_km_per_s": 4.4, "lifetime_ps": 180, "percent_of_heat": 3.2}, {"branch": 1, "at": "q = (1/17, 0, 1/7)", "equivalent_wavevectors": 6, "frequency_cm-1": 17, "speed_km_per_s": 2.4, "lifetime_ps": 230, "percent_of_heat": 3.2}, {"branch": 3, "at": "q = (0, 1/17, 1/7)", "equivalent_wavevectors": 6, "frequency_cm-1": 32, "speed_km_per_s": 4.5, "lifetime_ps": 40, "percent_of_heat": 2.0}, {"branch": 3, "at": "q = (1/17, 0, 0)", "equivalent_wavevectors": 6, "frequency_cm-1": 24, "speed_km_per_s": 4.7, "lifetime_ps": 30, "percent_of_heat": 2.0}, {"branch": 1, "at": "q = (1/17, 1/17, 0)", "equivalent_wavevectors": 6, "frequency_cm-1": 23, "speed_km_per_s": 2.4, "lifetime_ps": 140, "percent_of_heat": 1.8}, {"branch": 1, "at": "q = (0, 1/17, 2/7)", "equivalent_wavevectors": 6, "frequency_cm-1": 25, "speed_km_per_s": 2.5, "lifetime_ps": 150, "percent_of_heat": 1.8}, {"branch": 1, "at": "q = (1/17, 1/17, 3/7)", "equivalent_wavevectors": 12, "frequency_cm-1": 38, "speed_km_per_s": 2.2, "lifetime_ps": 72, "percent_of_heat": 1.3}], "heat_capacity_weighted_anharmonic_linewidth_percent_of_frequency": 1.3, "cubic_forces_at_classical_thermal_displacements_percent_of_harmonic": 19, "four_phonon_percent_of_heat_carrying_phonons_scattering": 8, "tunnelling_percent_of_conductivity": 2}, "ground_state": {"method": "r²SCAN+rVV10", "program": "dft", "energy_above_hull_meV_per_atom": 46, "magnetic_order": "none"}, "notes_on_the_results": {"notes": ["The conductivity would be 10% higher without four-phonon scattering, and 1% lower in the relaxation-time approximation.", "Our own correction for the longest sound waves, which phono3py's mesh samples poorly, gives 7% of the conductivity.", "The grains' walls are taken to scatter every phonon. The conductivity in grains includes 0.11 W/(m K) of tunnelling, which was calculated again with the walls' scattering added to the modes' widths. The values by axis within one grain include tunnelling.", "By the fitted force constants, the lowest optical mode at Γ is 78 cm⁻¹, moving the atoms mostly perpendicular to c, with 87% of its kinetic energy on Te and 13% on Ca (13% on Ca2); and the lowest mode of the waves that double the cell, at A, is 43 cm⁻¹, moving the atoms mostly perpendicular to c, with 78% of its kinetic energy on Te and 22% on Ca (14% on Ca1). A mode can be low because its atoms are heavy, so these shares needn't show which atom is held most loosely.", "A separate calculation of its harmonic spectrum, by frozen waves, found no imaginary mode at its own wavevectors."]}, "run_times": {"this_property": ["Drawing of randomly displaced supercells: 1 s on 4 vCPUs (Intel Xeon).", "r²SCAN+rVV10 single point, 94 runs: from 7 s (30 atoms, 8 k-points) to 24 s (30 atoms, 36 k-points) on 16 vCPUs, summing to 15 min.", "r²SCAN+rVV10 single point, 34 runs: from 11 s to 19 s (both of those: 18 atoms, 16 k-points) on 4 vCPUs (AMD EPYC), summing to 8.6 min.", "r²SCAN DFPT permittivity and Born charges with their ground state (6 atoms, 144 k-points, further k-points of its own for the field's response): 17 s on 16 vCPUs (AMD EPYC).", "phono3py and FourPhonon, phonon Boltzmann transport with three-phonon scattering and randomly sampled four-phonon processes, after a fit of force constants to given forces (6 atoms, 2,023 three-phonon q-points): 2.7 min on 16 vCPUs (AMD EPYC).", "Together these used 5.4 vCPU-hours."]}}